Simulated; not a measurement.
{"formula": "CsTlIn2Br8", "space_group": "I-4", "property": "Bader charges", "method": {"name": "r²SCAN+rVV10, with Bader's analysis of the density", "program": "our DFT code", "known_error": "In our tests on over 100 crystals, our DFT code's and VASP's mean charges of an element differed by 0.01 e in the median, and by about 0.3 e at most, in perchlorates, where our DFT code's match a calculation with all the electrons."}, "notes": ["A Bader charge is not an oxidation state: in a salt it's usually smaller, and in an alloy it also counts how the atoms share the space.", "Our own script averages the atoms' charges, and gives any maximum of the density on a bond between two like atoms of a non-metal or metalloid to those atoms.", "The values leave out spin–orbit coupling.", "The remaining notes are on the crystal's structure and ground state.", "Without spin–orbit coupling, the gap in r²SCAN+rVV10 of a halide of Tl or Pb is typically about 10% too narrow.", "With spin–orbit coupling a gap in r²SCAN+rVV10 is usually too narrow, so it needn't be nearer the real one than the gap without."], "structure": {"cell": {"a": 7.359, "c": 16.491}, "sites": [["Cs", "2a", 0, 0, 0], ["Tl", "2c", 0, 0.5, 0.25], ["In", "2b", 0, 0, 0.5], ["In", "2d", 0, 0.5, 0.75], ["Br", "8g", 0.1455, 0.2408, 0.4118], ["Br", "8g", 0.1637, 0.7403, 0.8315]], "relaxed_in": "r²SCAN+rVV10", "starting_structure": "a calculated one from the Alexandria database"}, "values": {"mean_charges_e": {"Cs": 0.85, "Tl": 0.75, "In": 1.48, "Br": -0.57}, "mean_basin_volumes_Å3": {"Cs": 37.0, "Tl": 32.5, "In": 18.1, "Br": 40.9}}, "ground_state": {"method": "r²SCAN+rVV10", "program": "our DFT code", "energy_above_hull_meV_per_atom": 43, "magnetic_order": "none"}, "notes_on_the_results": {"notes": ["The basins leave out 3% of the cell, where the density is under 0.001 electrons per bohr³."]}, "run_times": {"this_property": ["Our DFT code, r²SCAN+rVV10 single point with Bader charges (12 atoms, 5×5×5 k-mesh): 29 s on 16 vCPUs (Intel Xeon)."]}}